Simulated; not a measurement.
{"formula": "Na2CePaTe4", "space_group": "P2/m", "property": "relaxed structure and formation energy", "method": {"name": "r²SCAN+rVV10", "program": "dft", "known_error": "On compounds of Pa to Cm in our tests, with or without rVV10, it missed over 50 measured formation enthalpies by 0.07 to 0.08 eV per atom and 147 volumes by 2.2% on average. Its competing phases and elements may have used any of our builds. Put on one zero, their energies agreed within 0.13 meV per atom in nine of ten, but about one magnetic run in fifty ended in another state."}, "notes": ["A learned potential took the relaxation's first steps, and DFT finished it. No distortion of lower symmetry was looked for, except any that an order of spins or orbitals brings, so the crystal may be unstable against one.", "The values with spin–orbit coupling rest on a further run, with no atom moved and the spins started along c. All the others leave it out. With Pa to Cm we haven't tested the coupling's effect on the formation energy against measurement, and it can differ much between functionals and between programs.", "The hull is built from a list of measured and predicted phases of these elements, in the same method. Most of those were relaxed by a learned potential and then loosely by DFT, which in a few left the potential's cell as it was.", "In our tests the cohesive energies of Th to Cm missed by up to 1 eV per atom.", "The states at the Fermi level are averaged over about 0.1 eV.", "A label such as Na1 counts that element's sites, in the structure's order.", "The formation energy is relative to bcc Na, fcc Ce, tetragonal Pa and trigonal Te.", "Our list of phases has no other structure of this formula, so none was compared.", "Few compounds of Pa have been made, so a missing competing phase is likelier than usual.", "r²SCAN leaves the 4f electron of trivalent Ce at the Fermi level, which can make an insulator a metal. A partly filled 4f shell has several states in r²SCAN, and a calculation can end in one that is up to 0.1 eV per atom above the lowest.", "A partly filled 5f shell has several states in r²SCAN, and a calculation can end in one that is up to 0.1 eV per atom above the lowest, with another gap and another ranking of the magnetic orders. In our tests, r²SCAN's volumes for metals with moments on uranium, plutonium or americium ran from 6% too small to 15% too large.", "Protactinium has no stable isotope, so this crystal is radioactive.", "r²SCAN+rVV10 can give a metal moments that are too large, or that the real one lacks, and can choose the wrong order.", "The moment on Ce is the spin alone, without the orbital moment, which opposes the spin and is usually larger."], "caution": "Some of these results are doubtful; see the notes after them.", "values": {"formation_energy_eV_per_atom": -1.304, "energy_above_hull_meV_per_atom": 21, "cohesive_energy_eV_per_atom": 4.24, "band_gap_eV": 0.0, "states_at_fermi_level_per_eV_per_atom": 0.26, "unenhanced_sommerfeld_coefficient_mJ_per_K2_per_mol_of_atoms": 0.61, "density_g_per_cm3": 5.89, "volume_Å3_per_atom": 32.7, "magnetic_order": "ferromagnetic", "kind_of_order_is_decided_in_this_method": false, "net_moment_μB_per_formula_unit": 3.0, "formation_energy_with_spin_orbit_eV_per_atom": -1.292, "band_gap_with_spin_orbit_eV": 0.0, "states_at_fermi_level_with_spin_orbit_per_eV_per_atom": 0.4, "dimensions_of_bonding": 3, "is_polar": false, "nearest_neighbours_Å": {"Pa–Te": 3.14, "Ce–Te": 3.19, "Na–Te": 3.2}, "neighbours": {"Na1": "6 Te (4 at 3.23 and 2 at 3.26 Å) [NaTe₆ octahedron, angles 87 to 93°]", "Na2": "6 Te (4 at 3.20 and 2 at 3.21 Å) [NaTe₆ octahedron]", "Ce": "6 Te (4 at 3.19 and 2 at 3.20 Å) [CeTe₆ octahedron]", "Pa": "6 Te (2 at 3.14 and 4 at 3.16 Å) [PaTe₆ octahedron]", "Te1": "1 Pa at 3.14 Å, 2 Ce at 3.19 Å and 3 Na (2 at 3.20 and 1 at 3.26 Å)", "Te2": "2 Pa at 3.16 Å, 1 Ce at 3.20 Å and 3 Na (1 at 3.21 and 2 at 3.23 Å)"}, "lowest_mixture_of_other_formulas": [{"formula": "NaCeTe2", "space_group": "Fd-3m", "share_of_atoms": 0.5, "formation_energy_eV_per_atom": -1.569, "structure_is_by_analogy": true}, {"formula": "Na2PaTe3", "space_group": "C2/m", "share_of_atoms": 0.375, "formation_energy_eV_per_atom": -1.164, "structure_is_from": "Alexandria"}, {"formula": "Pa7Te12", "space_group": "P-6", "share_of_atoms": 0.092, "formation_energy_eV_per_atom": -1.039, "structure_is_by_analogy": true}, {"formula": "Pa7Te", "space_group": "Fm-3m", "share_of_atoms": 0.033, "formation_energy_eV_per_atom": -0.245, "structure_is_from": "Alexandria"}], "energy_above_that_mixture_meV_per_atom": 21}, "structure": {"cell": {"a": 7.862, "b": 4.45, "c": 7.896, "beta": 108.73}, "sites": [["Na", "1a", 0, 0, 0], ["Na", "1e", 0.5, 0.5, 0], ["Ce", "1f", 0, 0.5, 0.5], ["Pa", "1g", 0.5, 0, 0.5], ["Te", "2m", 0.2542, 0, 0.7449], ["Te", "2n", 0.2553, 0.5, 0.256]], "relaxed_in": "r²SCAN+rVV10", "before_relaxation": {"source": "a calculated one from the Alexandria database", "space_group": "P2/m", "cell": {"a": 7.745, "b": 4.431, "c": 8.076, "beta": 108.31}, "sites": [["Na", "1a", 0, 0, 0], ["Na", "1e", 0.5, 0.5, 0], ["Ce", "1f", 0, 0.5, 0.5], ["Pa", "1g", 0.5, 0, 0.5], ["Te", "2m", 0.2538, 0, 0.741], ["Te", "2n", 0.2595, 0.5, 0.2611]]}}, "notes_on_the_results": {"notes": ["Through its 6 Te, Na1 shares edges with 6 Na, 4 Ce and 2 Pa, and corners with 6 Pa. Through its 6 Te, Na2 shares edges with 6 Na, 2 Ce and 4 Pa, and corners with 6 Ce. Through its 6 Te, Ce shares edges with 6 Na, 2 Ce and 4 Pa, and corners with 6 Na. Through its 6 Te, Pa shares edges with 6 Na, 4 Ce and 2 Pa, and corners with 6 Na.", "The moments on protactinium are the spins alone, without the orbital moment, which opposes the spin and is usually as large or larger. The real moments on protactinium, and their order, may be quite different, and in many such metals they vanish.", "The magnetic order is undecided, since an order that lay near or below parallel spins in rougher runs has no final run on this structure.", "It has no gap, as the valence and conduction bands overlap, by at least 0.34 eV. DFT can miss strong correlation in the 5f bands of protactinium, so the real states at the Fermi level may be quite different.", "With spin–orbit coupling it has no gap, as the valence and conduction bands, of both spins together, overlap by at least 0.34 eV. Without it there is none, as they overlap by at least 0.34 eV. The two overlaps come from different k-points, so a change in them needn't all be the coupling's."]}, "run_times": {"relaxation_and_ground_state": ["The learned potential PET-MAD, first guess at the structure, which DFT may not use (8 atoms): 18 s on 4 vCPUs (AMD EPYC).", "r²SCAN+rVV10 single point (8 atoms, 36 k-points, spin-polarised): 2.3 min on 4 vCPUs (Intel Xeon).", "r²SCAN+rVV10 single point, 14 runs (spin-polarised): from 48 s (16 atoms, 70 k-points, light settings) to 9.8 min (16 atoms, 240 k-points) on 16 vCPUs (Intel Xeon), summing to 46 min.", "r²SCAN+rVV10 relaxation (8 atoms, 144 k-points, spin-polarised, 6 steps): 5.7 min on 16 vCPUs (Intel Xeon).", "r²SCAN+rVV10 single point (8 atoms, 120 k-points, light settings): 19 s on 4 vCPUs (Intel Xeon).", "r²SCAN+rVV10 single point, 7 runs (spin-polarised): from 68 s (32 atoms, 32 k-points, light settings) to 9.6 min (32 atoms, 120 k-points) on 16 vCPUs (Intel Xeon), summing to 25 min.", "r²SCAN+rVV10 relaxation, 5 runs (32 atoms, spin-polarised): from 4.6 min to 9.2 min (both of those: 120 k-points, 2 steps) on 16 vCPUs, summing to 33 min.", "r²SCAN+rVV10 single point with band energies, 3 runs (8 atoms, 378 k-points, spin-polarised): from 37 s (bands at 37 k-points) to 2.0 min (bands at 22 k-points) on 16 vCPUs, summing to 4.6 min.", "r²SCAN+rVV10 single point with density of states (8 atoms, 84 k-points, 672-point k-mesh for the density of states, spin-polarised): 36 s on 16 vCPUs (Intel Xeon).", "r²SCAN+rVV10+SOC single point with density of states (8 atoms, 84 k-points, 672-point k-mesh for the density of states): 2.0 min on 16 vCPUs (Intel Xeon).", "r²SCAN+rVV10+SOC single point with band energies (8 atoms, 84 k-points, bands at 16 k-points): 93 s on 16 vCPUs (Intel Xeon).", "Together these used 31 vCPU-hours."]}}